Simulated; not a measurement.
{"fragment": "SiH2", "formula": "SiH2", "face": "Ir(211)", "about": "Part of a network of reactions for the thermal atomic layer deposition of Ir on itself. The slab was cut from the crystal at rev-vdW-DF2's lattice (a = 3.859 Å), and is 8.5 Å thick, with its lowest 50% of atoms held. It has (111) terraces three atoms wide, between (100) steps. In rev-vdW-DF2's tests of this slab with Cl, CO and an adatom, a finer k-mesh than the energies' moved an energy of adsorption by up to 0.008 eV (0.4%), a wider cell (where the site was the same) by 0.009 eV (0.5%), and more held layers by 0.02 eV (1.2%), where the percentages are of those energies' mean size.", "method": "Plane-wave PAW DFT. rev-vdW-DF2 made the structures and vibrations, from starts that learned potentials proposed, and r²SCAN+rVV10, optB88-vdW and RPBE are single points on those structures. optB88-vdW is close kin to rev-vdW-DF2, so their agreement shows little, and RPBE has no dispersion, so it binds large fragments too weakly. A star marks what is adsorbed. Each fragment is alone in its cell on a clean face, where a film that grows is crowded and rough. Energies are electronic, with no zero-point energy unless they say so. The slab is Ir72, with its lowest 36 atoms held, in a cell of 1.09 nm² by 25 Å, with a dipole correction. Its k-mesh is 2×2 shifted for structures and 3×3 shifted for energies, which are extrapolated from a Gaussian smearing of 0.2 eV. Each energy had a search for lower electronic states. rev-vdW-DF2's also tested for a magnet, and the other methods have spin only where it found one. Free molecules and solids were relaxed in rev-vdW-DF2 too, in cells and meshes of their own, and each method has one cutoff for them and the slab. Atoms count as bonded within 1.22 times the sum of their covalent radii plus 0.1 Å, and hollows of different stacking aren't told apart. Wavenumbers are with the slab held still, so by the reduced mass the stretch of a bond to one of its atoms is too low, by up to about half where that atom is much the lighter.", "search": "The learned potential PET-MAD relaxed 32 starts, which were made by docking it at random sites. It then tried 16 changes to the lowest. Another learned potential relaxed 96 more starts. DFT relaxed 3 of the proposed structures.", "known_errors": ["Against 9 binding energies of H, O and small molecules on Ru, Rh and Ir, derived from measurements, the mean absolute error was 0.33 eV (29% of the mean size) in rev-vdW-DF2, 0.49 (43%) in r²SCAN+rVV10, 0.33 (29%) in optB88-vdW and 0.29 (25%) in RPBE. In rev-vdW-DF2, all of them were too strong. RPBE's error is mostly that of NH₃ and two alkanes, which it binds too weakly or not at all. In rev-vdW-DF2, 7 differences between them of over 0.2 eV (0.61 on average) were 25% off, and 100% had the right sign. So rev-vdW-DF2 missed our pass mark (0.2 eV and 25%, with differences under 50% off and 85% right in sign). Trends between faces are barely tested. No measured case had a halogen, a precursor or a large ligand, or was on Mo or a compound.", "A random 75 early fragments were searched again, about three times as hard and from another seed. In rev-vdW-DF2 that found a state over 0.1 eV lower (3% of a mean formation energy) in 6 of them, by at most 0.8 eV. The larger ones among them had had about 50 to 65 starts on PET-MAD, where later ones have 112."], "first_starts_that_became_something_else_on_PET-MAD": {"2 H* + Si*": 18, "SiH* + H*": 4}, "formation_energy_eV": {"reaction": "SiH4(g) → SiH2* + H2(g)", "rev-vdW-DF2": -1.9, "r²SCAN+rVV10": -2.1, "optB88-vdW": -1.83, "RPBE": -1.45, "range": "0.65 eV, 36% of their mean size (0.27 eV without RPBE)", "signs": "agree"}, "in_rev-vdW-DF2": {"bonded": "Si to 2 Ir", "bonds_to_the_slab_Å": {"Si1–Ir(s)": [2.39, 2.39]}, "own_bonds_Å": {"Si1–H2": 1.5, "Si1–H3": 1.5}, "bader_charge_e": 0.7, "bader_charges_e": {"Si1": 1.97, "H2": -0.63, "H3": -0.64}, "work_function_eV": {"clean": 5.53, "with_it": 5.48}, "d_band_centre_of_the_bonded_atoms_when_clean_eV": -1.9, "largest_move_of_a_slab_atom_Å": 0.03, "wavenumbers_cm-1": "72 196 354 389 457 556 912 2089 2107", "structure_Å": "Si1 0.00 0.00 1.68; H2 -0.40 -0.49 3.05; H3 0.94 1.15 1.85; Ir(s) -1.73 0.04 0.03; Ir(s) 0.39 -1.68 0.03"}, "doubts": ["Some of these results are doubtful; see the notes after them."], "notes_on_the_results": {"doubts": ["In DFT 1 of its 3 starts didn't stay whole, and the lowest of those became SiH* + H*, so this minimum may be a high and short-lived one, whose energy is no guide to how strongly the face binds it."]}, "run_times": ["a search for a fragment's poses with the learned potential PET-MAD (75 atoms): 142 s on 16 vCPUs (Intel Xeon).", "relaxations with a learned potential, and not DFT (75 atoms): 17 s on one shared H100.", "rev-vdW-DF2 relaxation of a slab, 4 runs (72 to 75 atoms): 37 to 991 s each on 16 vCPUs (AMD EPYC, Intel Xeon).", "rev-vdW-DF2 single point on a slab, with a search for lower electronic states, 3 runs (72 to 75 atoms): 23 to 456 s each on 16 vCPUs (AMD EPYC, Intel Xeon).", "r²SCAN+rVV10 single point on a slab, with a search for lower electronic states, 2 runs (72 to 75 atoms): 120 to 604 s each on 16 vCPUs (AMD EPYC, Intel Xeon).", "optB88-vdW single point on a slab, with a search for lower electronic states, 2 runs (72 to 75 atoms): 48 to 93 s each on 16 vCPUs (AMD EPYC, Intel Xeon).", "RPBE single point on a slab, with a search for lower electronic states, 2 runs (72 to 75 atoms): 37 to 42 s each on 16 vCPUs (AMD EPYC).", "rev-vdW-DF2 force constants of an adsorbate by finite differences in the DFT code (75 atoms): 431 s on 16 vCPUs (Intel Xeon)."]}